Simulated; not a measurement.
{"property": "capture of carriers at a defect's level", "host": "α-Al₂O₃", "formula": "Al2O3", "space_group": "R-3c", "defect": "C on a site of Al next to Ge on a site of Al", "symbol": "C_Al–Ge_Al", "level": "(-1/-2)", "method": "Every value is calculated by DFT, and not measured, in our plane-wave PAW DFT code. Each is under its method's name: the screened hybrid HSE06; DD-r²SCAN, which is r²SCAN with a share of 1/ε∞ = 0.322 of unscreened exact exchange; the middle-range hybrid HISS; or plain r²SCAN, whose gap is too narrow. The cell has 190 sites, on r²SCAN's lattice, with one mean-value k-point and smooth cutoffs centred on 510 eV (HSE06 and HISS) and 540 eV (DD-r²SCAN and r²SCAN). Each charge's start came from a search of many sites, shapes and spins in r²SCAN and HSE06, on an earlier build. HSE06 relaxed those starts. To find two states that a downhill path joins, one charge's structure is then given the other charge and relaxed. Each method relaxed both states at those spins, and followed each along the line through the minima, with closed shells kept unpolarised. Lower electronic states were searched for at both minima's structures, and not at the other points. The points take a looser SCF tolerance than the default, which moved a test's energy by under 0.2 meV. Where the carrier leaves its orbital on the defect, the difference of the two curves is extended as a straight line. Levels have Kumagai and Oba's correction (Phys. Rev. B 89, 195205), and count from that method's own band edges. The ions beyond the cell are added, as a second vibration that a point charge displaces, to the relaxation energies, Huang–Rhys factors, light, barriers and cross-sections. Cross-sections follow Alkauskas, Yan and Van de Walle (Phys. Rev. B 90, 075202), on each method's anharmonic curves. All take HSE06's electron–phonon coupling with the bands within 26 meV of the edge, uncorrected for the cell's charge, and a point charge's Sommerfeld factor at HSE06's harmonic mean mass. That analysis is by our own code. There is no spin–orbit coupling, dispersion term, vibrational entropy or narrowing of the gap by vibrations.", "lab_check": {"result": "This kind missed most of the marks that were set before it was compared with measurements. Only its levels passed. The figures are HSE06's, mostly for Si, Ge and GaN, and no gate oxide or silicon nitride was checked.", "levels": "Passed in HSE06 and DD-r²SCAN, and missed in the other two. 55 of 57 were found, and missed by 0.13 eV on average (10% of the gap), and by up to 0.67. DD-r²SCAN's missed by 0.13, HISS's by 0.18 and r²SCAN's by 0.28. Differences within a host missed by 0.14 eV, which is 90% of their mean size, though those over 0.2 eV had the right sign in 93% of pairs. The only three in oxides (Ga₂O₃ and ZnO) were all about 0.4 eV too shallow (34 to 71% of their depth). HSE06's gaps of GaN and AlN are 8% too narrow, and the other hybrids' 5 to 16% too wide. Oxides' gaps may be further off.", "relaxation_energies": "Missed. 20 were too large by 0.17 eV on average (53% of the measured mean), as an offset and not a factor, and the other hybrids' were larger still. In GaN about 0.07 eV of that comes from how the measured ones are defined. Changes within a host were good to 28%, and those over 0.1 eV had the right sign in 96% of pairs. Ten phonon energies were 37% too low, largely as they leave out the ions beyond the cell.", "light": "Missed. All 16 energies were too low, by 0.45 eV on average (17%; DD-r²SCAN's missed by 12% and HISS's by 11%) and by up to 1.3 in ZnO, though changes over 0.2 eV within a host all had the right sign. Ten widths in GaN were within 11% on average, but their order was unreliable.", "cross_sections": "Missed badly. 30 of 44 got a value. The 16 that release under three times their relaxation energy were off by a median factor of 10, and by up to 10⁵. The other 14 were off by a median factor of about 6,000, and by up to 10¹⁰ or more, nearly all too low, as were all 7 at attractive centres.", "barriers": "Missed. The cross-sections' own had a value for only 11, which missed by 0.02 eV on average, or as much as their size. Of the 16 classical barriers on the curves, 8 were under 0.1 eV, and the rest were 0.12 to 2.3 eV. So a high barrier or a small cross-section here doesn't show that the real capture is slow."}, "known_error": "A random sample, of 69 levels of 25 defects, was repeated in HSE06 in a cell about twice as large, at one k-point. In gaps over 2 eV the levels moved by 0.3% of the gap on average, the relaxation energies by 1.5% of their mean and the barriers by 5% of theirs. In narrower gaps those were 1.3%, 7% and 27%, the last mostly in a few cases. Cross-sections typically moved under twofold, but at worst by over 10⁵ (in Ge). By the later, fuller set of those repeats, about one in nine distances between the minima, and one in seven Huang–Rhys factors, moved by 10% or more. Searching 26 crossings in all coordinates changed their barriers by about 20% of their mean, and lowered 5 by over 0.1 eV. In a small cell, VASP's HSE06 repeated 172 sums of the two relaxation energies to 0.3% of their mean in the wider gaps, and to 0.5% in the narrower. In one more it ended in another electronic state, and was 55% higher. A barrier that rests on an extended curve is rough. Searching 61 defects again, with three times the random moves, found a lower state at 7 of their 183 stable charges (4%).", "definitions": "Q is the mass-weighted distance along the straight line from the higher charge's minimum (x = 0) to the lower's (x = 1). A charge's relaxation energy is its energy at the other's structure above its own minimum. Its phonon energy is from the cell's curvature along Q about that minimum, and its Huang–Rhys factor counts the phonons in its relaxation. A barrier on the curves is the least classical energy at which the two states meet, with the carrier at its band's edge. Tunnelling or a crossing off the line can make a real activation energy far lower, and a repulsive centre's field adds to it. Marcus's is (released − λ)²/4λ, for the mean relaxation energy λ, where the two are within twofold. A capture is inverted if it releases more than the final charge's relaxation energy. Light's energies are vertical ones, between the level and that band's edge. They're given where they lie in the gap and both charges keep the carrier on the defect, and don't show that it glows. A width is at half height, for a Gaussian. It takes one vibration along the line for all those in the cell, and so is narrower than they would give wherever soft and stiff ones both take part. A cross-section is for direct capture by many phonons alone, into one final structure, and is the coefficient over √(3kT/m), with the density-of-states mass. It leaves out capture through excited or hydrogen-like states, other vibrations, Auger capture and light, so a real one can be far larger. The carrier is taken to be in its band, though many oxides trap holes by themselves. A host's atom between the sites, with an empty site beside it, has sometimes just swung aside by about 1 Å, with its bonds whole. A small v is a vacancy.", "notes_with_values_in_HSE06_unless_they_name_another_method": ["Some of these results are doubtful; see the notes after them."], "band_gap_eV": {"HSE06": 8.11, "DD-r²SCAN": 10.15, "HISS": 9.45, "r²SCAN": 7.15}, "level_above_valence_band_eV": {"HSE06": 5.58, "DD-r²SCAN": 6.81, "HISS": 6.31, "r²SCAN": 4.82}, "distance_between_the_minima_u½Å": {"HSE06": 1.81, "DD-r²SCAN": 1.87, "HISS": 1.86, "r²SCAN": 1.81}, "longest_move_of_an_atom_Å": {"HSE06": 0.14, "DD-r²SCAN": 0.15, "HISS": 0.15, "r²SCAN": 0.14}, "part_of_each_relaxation_energy_from_ions_beyond_the_cell_eV": 0.39, "states": [{"charge": -1, "net_spin_μB": 1, "structure_in_HSE06": "One C lies 0.97 Å from a 6-fold site of Al, with 3 O at 1.41 Å and 1 Ge at 1.91 Å. One Ge lies 0.94 Å from a 6-fold site of Al, with 3 O at 1.88 Å and 1 C at 1.91 Å. A 6-fold site of Al is empty, 1.68 Å from the C and 3.59 Å from the Ge. Those two atoms are 1.91 Å apart.", "relaxation_energy_eV": {"HSE06": 1.59, "DD-r²SCAN": 1.73, "HISS": 1.73, "r²SCAN": 1.54}, "phonon_energy_meV": {"HSE06": 56, "DD-r²SCAN": 57, "HISS": 58, "r²SCAN": 55}, "Huang_Rhys_factor": {"HSE06": 25.0, "DD-r²SCAN": 27.0, "HISS": 27.0, "r²SCAN": 24.0}}, {"charge": -2, "net_spin_μB": 0, "structure_in_HSE06": "One C lies 0.90 Å from a 6-fold site of Al, with 3 O at 1.42 Å and 1 Ge at 1.96 Å. One Ge lies between the sites, with 1 C at 1.96 Å and 3 O at 1.98 Å. A 6-fold site of Al is empty, 1.75 Å from the C and 3.71 Å from the Ge. Those two atoms are 1.96 Å apart.", "relaxation_energy_eV": {"HSE06": 1.63, "DD-r²SCAN": 1.77, "HISS": 1.79, "r²SCAN": 1.58}, "phonon_energy_meV": {"HSE06": 57, "DD-r²SCAN": 58, "HISS": 58, "r²SCAN": 56}, "Huang_Rhys_factor": {"HSE06": 25.0, "DD-r²SCAN": 28.0, "HISS": 28.0, "r²SCAN": 25.0}}], "electron_capture": {"reaction": "C_Al–Ge_Al(-1) + e⁻ → C_Al–Ge_Al(-2)", "centre": "repulsive", "energy_released_eV": {"HSE06": 2.54, "DD-r²SCAN": 3.34, "HISS": 3.13, "r²SCAN": 2.33}, "Marcus's_barrier_eV": {"HSE06": 0.13, "DD-r²SCAN": 0.36, "HISS": 0.27, "r²SCAN": 0.09}, "emitted_light_eV": {"HSE06": 0.91, "DD-r²SCAN": 1.56, "HISS": 1.34, "r²SCAN": 0.75}, "its_width_at_0_K_eV": {"DD-r²SCAN": 0.82, "HISS": 0.82}, "absorbed_light_that_frees_the_carrier_eV": {"HSE06": 4.13, "DD-r²SCAN": 5.07, "HISS": 4.86, "r²SCAN": 3.87}, "direct_multiphonon_cross_section_at_300_K_cm²": {"HSE06": 1.9e-17, "DD-r²SCAN": 2.6e-19, "HISS": 1.7e-18, "r²SCAN": 4.3e-17}, "its_range_among_the_hybrids_in_decades": 1.9, "in_HSE06": {"coupling_eV_per_u½Å": 0.09, "coupling_taken_at": "C_Al–Ge_Al(-2)", "Sommerfeld_factor_at_300_K": 0.011, "coefficient_at_300_K_cm³_per_s": 3.6e-10, "cross_section_cm²": {"150 K": 3.8e-18, "450 K": 5e-17}, "its_activation_energy_near_300_K_eV": 0.06}}, "hole_capture": {"reaction": "C_Al–Ge_Al(-2) + h⁺ → C_Al–Ge_Al(-1)", "centre": "attractive", "energy_released_eV": {"HSE06": 5.58, "DD-r²SCAN": 6.81, "HISS": 6.31, "r²SCAN": 4.82}, "barrier_rests_on_an_extended_curve_in": "HSE06, DD-r²SCAN and HISS", "barrier_on_the_curves_eV": {"HSE06": "over 2.5", "DD-r²SCAN": "over 2.5", "HISS": "over 2.5"}, "Marcus's_barrier_eV": {"HSE06": 2.44, "DD-r²SCAN": "over 2.5", "HISS": "over 2.5", "r²SCAN": 1.7}, "emitted_light_eV": {"HSE06": 3.99, "DD-r²SCAN": 5.08, "HISS": 4.58, "r²SCAN": 3.28}, "its_width_at_0_K_eV": {"HSE06": 0.76, "DD-r²SCAN": 0.79, "HISS": 0.79, "r²SCAN": 0.74}, "absorbed_light_that_frees_the_carrier_eV": {"HSE06": 7.21, "DD-r²SCAN": 8.58, "HISS": 8.1, "r²SCAN": 6.4}, "doubts_on_the_cross_section": "In HSE06 the capture releases over three times its relaxation energy, where one vibration gives far too little, and other routes usually take over. An attractive centre often captures much faster through its hydrogen-like states.", "direct_multiphonon_cross_section_at_300_K_cm²": {"HSE06": "under 1e-24", "DD-r²SCAN": "under 1e-24", "HISS": "under 1e-24", "r²SCAN": "under 1e-24"}, "in_HSE06": {"coupling_eV_per_u½Å": 0.014, "coupling_taken_at": "C_Al–Ge_Al(-1)", "Sommerfeld_factor_at_300_K": 31.0}}, "agreement_between_methods": {"the_level_lies": {"in the gap's upper half": "HSE06, DD-r²SCAN, HISS and r²SCAN"}, "the_lower_barrier_on_the_curves_is": {"the electron's": "HSE06, DD-r²SCAN, HISS and r²SCAN"}, "the_electron's_capture_is": {"inverted": "HSE06, DD-r²SCAN, HISS and r²SCAN"}, "the_hole's_capture_is": {"inverted": "HSE06, DD-r²SCAN, HISS and r²SCAN"}, "range_of_λ_among_the_hybrids_as_percent_of_its_mean": 9}, "atoms_in_HSE06": {"orbital_that_takes_the_carrier": "By Löwdin's projections at x = 0.5 and one k-point, which can make like atoms differ, it has 49% on Ge1 (mostly s), 8% on O5 (mostly p), 8% on O6 (mostly p) and 8% on O4 (mostly p), and 2% on the half of the atoms that is furthest from the defect.", "bonds_and_near_distances_that_change_most_Å_from_-1_to_-2": ["O6–Ge1 1.884 → 1.983", "O4–Ge1 1.884 → 1.982", "O5–Ge1 1.884 → 1.982", "Al1–O12 1.941 → 2.029", "Al1–O13 1.941 → 2.029", "Al1–O14 1.941 → 2.028"], "columns": "atom | place at x = 0, in Å from the defect's middle | move to x = 1, in Å | moments at x = 0 and 1, in μB | Bader charges likewise", "nearest_atoms": ["C1 | 0.00 0.00 -0.08 | 0.00 0.00 0.07 | 0.02 0.00 | 1.21 1.18", "Ge1 | 0.00 0.00 1.83 | 0.00 0.00 0.12 | 0.42 0.00 | 1.74 1.18", "O1 | 0.74 -1.14 -0.47 | -0.01 0.00 0.03 | 0.00 0.00 | -1.43 -1.44", "O2 | -1.35 -0.07 -0.47 | 0.00 0.01 0.03 | 0.00 0.00 | -1.43 -1.44", "O3 | 0.62 1.21 -0.47 | 0.00 -0.01 0.03 | 0.00 0.00 | -1.43 -1.44", "O4 | 1.88 -0.10 1.80 | 0.09 0.00 -0.03 | 0.10 0.00 | -1.60 -1.65", "O5 | -1.02 -1.58 1.80 | -0.04 -0.08 -0.03 | 0.10 0.00 | -1.60 -1.65", "O6 | -0.85 1.68 1.80 | -0.04 0.08 -0.03 | 0.10 0.00 | -1.60 -1.65", "O7 | -1.03 1.49 -2.68 | 0.00 0.00 0.00 | 0.00 0.00 | -1.70 -1.70", "O8 | -0.78 -1.64 -2.68 | 0.00 0.01 0.00 | 0.00 0.00 | -1.70 -1.70", "O9 | 1.81 0.14 -2.68 | -0.01 0.00 0.00 | 0.00 0.00 | -1.70 -1.70", "O10 | 0.93 1.40 3.91 | 0.05 0.08 0.05 | 0.04 0.00 | -1.72 -1.74", "O11 | 0.75 -1.51 3.91 | 0.05 -0.08 0.05 | 0.04 0.00 | -1.72 -1.74", "Al1 | 0.00 0.00 4.78 | 0.00 0.00 -0.14 | 0.03 0.00 | 2.58 2.57", "O12 | -0.73 -1.26 6.06 | -0.01 0.00 -0.02 | 0.00 0.00 | -1.73 -1.72", "O13 | 1.46 0.00 6.06 | 0.00 -0.01 -0.02 | 0.00 0.00 | -1.73 -1.72", "O14 | -0.73 1.26 6.06 | 0.00 0.00 -0.02 | 0.00 0.00 | -1.73 -1.72"]}, "curves_in_HSE06": {"columns": "x | Q in u½Å | the cell's energy in eV above its own minimum, of C_Al–Ge_Al(-1) | of C_Al–Ge_Al(-2). Brackets mark a point that the curve leaves out, as one charge's electrons are changing their state there or before it, and a dash one that wasn't obtained.", "points": ["-1.44 | -2.61 | 2.585 | (5.961)", "-1.06 | -1.91 | 1.398 | (4.624)", "-0.69 | -1.26 | 0.602 | 3.349", "-0.34 | -0.61 | 0.143 | 2.174", "0.00 | 0.00 | 0.000 | 1.236", "0.25 | 0.45 | 0.077 | 0.701", "0.50 | 0.91 | 0.304 | 0.314", "0.75 | 1.36 | 0.677 | 0.079", "1.00 | 1.81 | 1.193 | 0.000", "1.33 | 2.42 | 2.098 | 0.142", "1.69 | 3.05 | 3.303 | 0.604", "2.04 | 3.70 | 4.768 | 1.405", "2.41 | 4.37 | (6.522) | 2.607"]}, "host_crystal": {"primitive_cell_Å": ["-4.7596 0.0000 0.0000", "2.3798 -4.1219 0.0000", "-2.3798 1.3740 4.3321"], "supercell_matrix": [[-2, -3, -1], [0, 2, -1], [3, 0, -1]], "nearest_image_Å": 12.7, "means_over_directions_in_r²SCAN": {"optical_permittivity": 3.1, "static_permittivity": 10.1, "mean_longitudinal_optical_phonon_meV": 108}, "masses_of_one_band_and_valley_in_HSE06": {"electron": {"density_of_states": 0.38, "harmonic_mean": 0.38}, "hole": {"density_of_states": 2.1, "harmonic_mean": 0.9}}}, "notes_on_the_results": {"notes_with_values_in_HSE06_unless_they_name_another_method": ["C_Al–Ge_Al(-1) is never the lowest charge (a negative U), by at least 0.11 eV: 0 and -2 are equal at 5.28 eV from the valence band's edge.", "This C_Al–Ge_Al(-2) lies 0.40 eV above the lowest that was found at that charge, and so is metastable. The level between the two charges' lowest states is at 5.18 eV from the valence band's edge.", "In C_Al–Ge_Al(-2), Ge has left its site."]}, "run_times": ["HSE06 relaxation and search for lower electronic states in our DFT code, 4 runs (190 atoms): 19 to 32 s each on one H100.", "HSE06 in our DFT code: both charges' relaxations, the points of both curves, and the searches for lower electronic states (190 atoms): 161 s on one H100.", "HSE06 relaxation of the perfect supercell, and band edges in the primitive cell, in our DFT code (190 atoms): 22 s on one H200.", "HSE06 electron–phonon couplings with the band edges in our DFT code (190 atoms): 119 s on one H100.", "DD-r²SCAN in our DFT code: both charges' relaxations, the points of both curves, and the searches for lower electronic states (190 atoms): 245 s on one H100.", "DD-r²SCAN relaxation of the perfect supercell, and band edges in the primitive cell, in our DFT code (190 atoms): 14 s on one H200.", "HISS in our DFT code: both charges' relaxations, the points of both curves, and the searches for lower electronic states (190 atoms): 190 s on one H100.", "HISS relaxation of the perfect supercell, and band edges in the primitive cell, in our DFT code (190 atoms): 28 s on one H200.", "r²SCAN in our DFT code: both charges' relaxations, the points of both curves, and the searches for lower electronic states (190 atoms): 577 s on 32 vCPUs (Intel Xeon 6975P-C).", "r²SCAN relaxation of the perfect supercell, and band edges in the primitive cell, in our DFT code (190 atoms): 12 s on 32 vCPUs (AMD EPYC)."]}